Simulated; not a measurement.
{"formula": "MgGa2Te2Se2", "space_group": "C2", "property": "large polarons", "method": {"name": "r²SCAN+rVV10, by Fröhlich's model and Feynman's solution of it, from the band masses, the Born charges and the vibrations at Γ, with the response to a field in r²SCAN", "program": "dft", "known_error": "In our tests on six simple semiconductors and halides, the electrons' coupling lay within 20% of the value that follows from measurements in five (listed by Devreese, arXiv:cond-mat/0004497) and was half of it in CuCl (whose measured phonon we took from memory), and holes, edges of d or f bands and compounds of Pb, Bi or Po weren't tested."}, "notes": ["Spin–orbit coupling is left out. Where an edge is made of the levels of Te or Se, other than s levels, it can change that carrier's mass severalfold, and the other values change with the mass.", "Masses are in electron masses, at the polar phonons' energy from each band edge, and α is the Fröhlich coupling. The model leaves out short-range forces, which can trap a carrier whatever its α.", "Here k is in the reciprocal vectors of the cell that is given.", "The remaining notes are on the crystal's structure and ground state.", "The gap in r²SCAN+rVV10 is typically 20 to 30% too narrow, by our tests.", "With spin–orbit coupling a gap in r²SCAN+rVV10 is usually too narrow, so it needn't be nearer the real one than the gap without."], "caution": "Some of these results are doubtful; see the notes after them.", "values": {"electron_frohlich_coupling": null, "electron_polaron_binding_meV": null, "electron_polaron_mass_m_e": null, "hole_frohlich_coupling": 0.741, "hole_polaron_binding_meV": 22, "hole_polaron_mass_m_e": 0.51, "mean_longitudinal_polar_phonon_meV": 29}, "structure": {"cell": {"a": 8.324, "b": 11.135, "c": 5.902, "beta": 133.15}, "sites": [["Mg", "2a", 0, 0, 0], ["Ga", "2a", 0, 0.5105, 0], ["Ga", "2b", 0, 0.2707, 0.5], ["Te", "4c", 0.2234, 0.6514, 0.4845], ["Se", "4c", 0.2292, 0.379, 0.991]], "relaxed_in": "r²SCAN+rVV10", "starting_structure": "a calculated one, made by putting other elements into a structure from the Materials Project or the Crystallography Open Database and relaxing it with the learned potential PET-OMat"}, "ground_state": {"method": "r²SCAN+rVV10", "program": "dft", "energy_above_hull_meV_per_atom": 36, "magnetic_order": "none"}, "notes_on_the_results": {"notes": ["ε∞ is 6.87 and ε₀ is 9.65, and 1/ε∞ − 1/ε₀, as a mean over directions, is 0.0419. The longitudinal polar modes that screen most lie between 15 and 37 meV.", "Electrons, at Γ: the conductivity mass is 0.23, and α uses ⟨√m⟩² = 0.22. Summed over the polar modes, α is 0.43, and with a mean phonon of 29 meV the length √(ħ/2mω) is 24.2 Å. The polaron is bound by 12.7 meV, and its mass is 0.24. None of these numbers for the electrons counts as a value, since in r²SCAN+rVV10 another valley at the zone-boundary point k = (1, 0, −0.5), or a flat stretch of the band, lies within 0.05 eV of their edge, and the model leaves that out.", "Holes, at Γ: the conductivity mass is 0.42, and α uses ⟨√m⟩² = 0.61. Summed over the polar modes, α is 0.74, and with a mean phonon of 29 meV the length √(ħ/2mω) is 14.8 Å. The polaron is bound by 21.6 meV, and its mass is 0.51. With the band's anisotropy, the coupling adds to the polaron's mass, to first order, as α = 1.13 would in a round band. By direction and band, the masses run from about 0.13 to 5.9 or more, so one mass stands for them only roughly.", "Each band within 0.12 eV of an edge is calculated out to 0.4 Å⁻¹ from it, and interpolated smoothly between the calculated directions. The conductivity mass is from the carriers' mean squared speed in those bands, by Boltzmann's weights. Their kT is set to two fifths of the phonons' energy, so that a parabolic band's current would be carried at that energy.", "For the coupling and the range of masses, a band is taken as a parabola in each direction, which understates α and the polaron's mass where it flattens further out. Where it doesn't reach the phonons' energy, the parabola is fitted where it comes nearest to that, and is rough. In the coupling, a split-off band counts by its Boltzmann factor at 300 K, or is left out if it's over 0.04 eV away and flat in some direction. A polaron's mass is the conductivity mass times the factor that Feynman's whole solution gives for the ellipsoid that best fits its band."]}, "run_times": {"this_property": ["r²SCAN+rVV10 finite-difference Γ-point phonons with their ground state (7 atoms, 75 k-points): 2.6 min on 4 vCPUs (Intel Xeon 6975P-C).", "r²SCAN DFPT permittivity and Born charges with their ground state (7 atoms, 75 k-points, further k-points of its own for the field's response): 2.7 min on 4 vCPUs (Intel Xeon 6975P-C).", "r²SCAN+rVV10 single point with band energies, 4 runs (7 atoms, 48 k-points): from 14 s (bands at 105 k-points) to 28 s (bands at 54 k-points) on 4 vCPUs, summing to 79 s.", "r²SCAN+rVV10 single point with band energies (7 atoms, 48 k-points, bands at 169 k-points): 60 s on 4 vCPUs (Intel Xeon).", "Together these used 31 vCPU-minutes."]}}